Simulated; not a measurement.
{"series": "added X (17.7 per nm², or 4 for each (1×1) cell of the unreconstructed face), on bare GaAs(110)", "what_changes": "the halogen X", "about": "These values are gathered from the members' own records, and the series may have further members that aren't given here. A pair of members is compared in the methods that have both. The methods disagree on it if two put it in opposite orders, each by more than any stated margin, and it's otherwise too close to tell if one is within that margin. Signs are counted likewise. A percentage is null where the mean size is within the margin. Agreement between methods doesn't show that they're right.", "quantities": [{"quantity": "the mean energy of 1/2 X₂(g) → X(surface), in eV", "methods_and_checks": ["r²SCAN+rVV10, on the lowest structures that a search on learned potentials and DFT's relaxations found. A mean or a change counts from the starting surface. RPBE, rev-vdW-DF2 and HSE06 are single points on the r²SCAN+rVV10 structures and lattice, and of those only rev-vdW-DF2 has dispersion. The cell keeps the untreated lattice, so a modified layer can be strained. Energies have no zero-point, thermal or spin–orbit terms, and none is a barrier. Against measurements, r²SCAN+rVV10 overbound atoms on metals by a mean 12% of their bonds (28% for halogens), where RPBE erred by 5%, and its shifts of levels were off by 38%. Both missed our marks. No binding energy was checked on a semiconductor."], "members": [{"member": "F", "note": "Back bonds broken in the cell: 19. Added atoms that lie beneath a neighbour: 11. Atoms other than H, N, O, S and halogens that lie over 1.2 Å from the starting places that they best match: 4 As (up to 4.4 Å; 1 lifted by over 1.5 Å, and at most 3.3) and 3 Ga (up to 6.3 Å; 3 lifted by over 1.5 Å, and at most 4.3). New bonds among the surface's own atoms: 7 As–As.", "r²SCAN+rVV10": -3.44, "RPBE": -2.97, "rev-vdW-DF2": -3.22, "HSE06": -3.26}, {"member": "Cl", "note": "Back bonds broken in the cell: 21. Added atoms that lie beneath a neighbour: 8. Atoms other than H, N, O, S and halogens that lie over 1.2 Å from the starting places that they best match: 6 As (up to 5.2 Å; 1 lifted by over 1.5 Å, and at most 3.7) and 6 Ga (up to 7.4 Å; 6 lifted by over 1.5 Å, and at most 6.7). With so many moved, another matching of the atoms could give far fewer broken and new bonds. New bonds among the surface's own atoms: 8 As–As and 1 As–Ga.", "r²SCAN+rVV10": -1.51, "RPBE": -1.11, "rev-vdW-DF2": -1.39, "HSE06": -1.28}, {"member": "Br", "note": "Back bonds broken in the cell: 19. Added atoms that lie beneath a neighbour: 9. Atoms other than H, N, O, S and halogens that lie over 1.2 Å from the starting places that they best match: 6 As (up to 6.8 Å; 2 lifted by over 1.5 Å, and at most 5.8) and 6 Ga (up to 7.4 Å; 6 lifted by over 1.5 Å, and at most 6.8). With so many moved, another matching of the atoms could give far fewer broken and new bonds. New bonds among the surface's own atoms: 6 As–As and 1 As–Ga.", "r²SCAN+rVV10": -1.22, "RPBE": -0.82, "rev-vdW-DF2": -1.12, "HSE06": -0.99}], "agreement": {"margin": 0.03, "all methods": {"on_each_member's_sign": {"agree": 3, "disagree": 0}, "on_each_pair's_order": {"agree": 3, "disagree": 0}}, "RPBE against r²SCAN+rVV10": {"on_each_member's_sign": {"agree": 3, "disagree": 0}, "on_each_pair's_order": {"agree": 3, "disagree": 0}, "mean_difference": 0.423, "mean_absolute_difference_as_percent_of_the_mean_size": 20.6, "mean_absolute_difference_in_changes_between_members_as_percent_of_their_mean_size": 3.2}, "rev-vdW-DF2 against r²SCAN+rVV10": {"on_each_member's_sign": {"agree": 3, "disagree": 0}, "on_each_pair's_order": {"agree": 3, "disagree": 0}, "mean_difference": 0.147, "mean_absolute_difference_as_percent_of_the_mean_size": 7.1, "mean_absolute_difference_in_changes_between_members_as_percent_of_their_mean_size": 5.4}, "HSE06 against r²SCAN+rVV10": {"on_each_member's_sign": {"agree": 3, "disagree": 0}, "on_each_pair's_order": {"agree": 3, "disagree": 0}, "mean_difference": 0.213, "mean_absolute_difference_as_percent_of_the_mean_size": 10.4, "mean_absolute_difference_in_changes_between_members_as_percent_of_their_mean_size": 2.3}}}, {"quantity": "the rise of the vacuum level over the slab's inside, in eV", "methods_and_checks": ["r²SCAN+rVV10, on the lowest structures that a search on learned potentials and DFT's relaxations found. A mean or a change counts from the starting surface. RPBE, rev-vdW-DF2 and HSE06 are single points on the r²SCAN+rVV10 structures and lattice, and of those only rev-vdW-DF2 has dispersion. The cell keeps the untreated lattice, so a modified layer can be strained. Energies have no zero-point, thermal or spin–orbit terms, and none is a barrier. Against measurements, r²SCAN+rVV10 overbound atoms on metals by a mean 12% of their bonds (28% for halogens), where RPBE erred by 5%, and its shifts of levels were off by 38%. Both missed our marks. No binding energy was checked on a semiconductor. A rebuilt layer's shift of levels depends on the structure that its search ended in, which all the methods share. In 76 such layers a second search moved it by a mean 22% (0.24 eV) in r²SCAN+rVV10, and by up to 2 eV, with a change of sign. It moved 78 plain overlayers' shifts by a mean 4%, and seven of those by 0.05 to 0.5 eV."], "members": [{"member": "F", "r²SCAN+rVV10": 1.37, "RPBE": 1.37, "rev-vdW-DF2": 1.42, "HSE06": 1.47}, {"member": "Cl", "r²SCAN+rVV10": 1.66, "RPBE": 1.69, "rev-vdW-DF2": 1.66, "HSE06": 1.75}, {"member": "Br", "r²SCAN+rVV10": 1.63, "RPBE": 1.61, "rev-vdW-DF2": 1.54, "HSE06": 1.75}], "agreement": {"margin": 0.03, "all methods": {"on_each_member's_sign": {"agree": 3, "disagree": 0}, "on_each_pair's_order": {"agree": 2, "disagree": 0, "too_close_to_tell": 1}}, "RPBE against r²SCAN+rVV10": {"on_each_member's_sign": {"agree": 3, "disagree": 0}, "on_each_pair's_order": {"agree": 2, "disagree": 0, "too_close_to_tell": 1}, "mean_difference": 0.00333, "mean_absolute_difference_as_percent_of_the_mean_size": 1.1, "mean_absolute_difference_in_changes_between_members_as_percent_of_their_mean_size": 17.2}, "rev-vdW-DF2 against r²SCAN+rVV10": {"on_each_member's_sign": {"agree": 3, "disagree": 0}, "on_each_pair's_order": {"agree": 2, "disagree": 0, "too_close_to_tell": 1}, "mean_difference": -0.0133, "mean_absolute_difference_as_percent_of_the_mean_size": 3.0, "mean_absolute_difference_in_changes_between_members_as_percent_of_their_mean_size": 48.3}, "HSE06 against r²SCAN+rVV10": {"on_each_member's_sign": {"agree": 3, "disagree": 0}, "on_each_pair's_order": {"agree": 2, "disagree": 0, "too_close_to_tell": 1}, "mean_difference": 0.103, "mean_absolute_difference_as_percent_of_the_mean_size": 6.7, "mean_absolute_difference_in_changes_between_members_as_percent_of_their_mean_size": 10.3}}}, {"quantity": "the energy to take off GaX(g), in eV", "methods_and_checks": ["r²SCAN+rVV10. Each value is one local removal from the lowest structure that a search found, with ligands from within 5 Å. What stays behind was only relaxed, so a value is an upper bound, and can jump by several eV between members with the atom that was within reach and how well its hole heals. All the methods share those structures, so their agreement doesn't make such a jump a trend in etching. None has been checked against a measurement. RPBE, rev-vdW-DF2 and HSE06 are single points on the r²SCAN+rVV10 structures and lattice, and of those only rev-vdW-DF2 has dispersion. The cell keeps the untreated lattice, so a modified layer can be strained. Energies have no zero-point, thermal or spin–orbit terms, and none is a barrier."], "members": [{"member": "F", "note": "Bonds cut: 4 Ga–F. It had 1 of its 1 ligand already.", "r²SCAN+rVV10": 4.37, "RPBE": 2.96, "rev-vdW-DF2": 3.52, "HSE06": 4.0}, {"member": "Cl", "note": "Bonds cut: 3 Ga–Cl. It had 1 of its 1 ligand already.", "r²SCAN+rVV10": 2.48, "RPBE": 0.63, "rev-vdW-DF2": 1.71, "HSE06": 1.72}], "agreement": {"margin": 0.03, "all methods": {"on_each_member's_sign": {"agree": 2, "disagree": 0}, "on_each_pair's_order": {"agree": 1, "disagree": 0}}, "RPBE against r²SCAN+rVV10": {"on_each_member's_sign": {"agree": 2, "disagree": 0}, "on_each_pair's_order": {"agree": 1, "disagree": 0}, "mean_difference": -1.63, "mean_absolute_difference_as_percent_of_the_mean_size": 47.6, "mean_absolute_difference_in_changes_between_members_as_percent_of_their_mean_size": 23.3}, "rev-vdW-DF2 against r²SCAN+rVV10": {"on_each_member's_sign": {"agree": 2, "disagree": 0}, "on_each_pair's_order": {"agree": 1, "disagree": 0}, "mean_difference": -0.81, "mean_absolute_difference_as_percent_of_the_mean_size": 23.6, "mean_absolute_difference_in_changes_between_members_as_percent_of_their_mean_size": 4.2}, "HSE06 against r²SCAN+rVV10": {"on_each_member's_sign": {"agree": 2, "disagree": 0}, "on_each_pair's_order": {"agree": 1, "disagree": 0}, "mean_difference": -0.565, "mean_absolute_difference_as_percent_of_the_mean_size": 16.5, "mean_absolute_difference_in_changes_between_members_as_percent_of_their_mean_size": 20.6}}}, {"quantity": "the energy to take off GaX₃(g), in eV", "methods_and_checks": ["r²SCAN+rVV10. Each value is one local removal from the lowest structure that a search found, with ligands from within 5 Å. What stays behind was only relaxed, so a value is an upper bound, and can jump by several eV between members with the atom that was within reach and how well its hole heals. All the methods share those structures, so their agreement doesn't make such a jump a trend in etching. None has been checked against a measurement. RPBE, rev-vdW-DF2 and HSE06 are single points on the r²SCAN+rVV10 structures and lattice, and of those only rev-vdW-DF2 has dispersion. The cell keeps the untreated lattice, so a modified layer can be strained. Energies have no zero-point, thermal or spin–orbit terms, and none is a barrier."], "members": [{"member": "F", "note": "Bonds cut: 5 Ga–F and 1 As–F. It had 3 of its 3 ligands already.", "r²SCAN+rVV10": 3.42, "RPBE": 1.6, "rev-vdW-DF2": 2.67, "HSE06": 2.51}, {"member": "Cl", "note": "Bonds cut: 1 Ga–Cl and 1 As–Cl. It had 3 of its 3 ligands already.", "r²SCAN+rVV10": 0.83, "RPBE": -0.55, "rev-vdW-DF2": 0.71, "HSE06": 0.05}, {"member": "Br", "note": "Bonds cut: 1 Ga–Br. It had 3 of its 3 ligands already.", "r²SCAN+rVV10": 1.1, "RPBE": -0.56, "rev-vdW-DF2": 0.9, "HSE06": 0.17}], "agreement": {"margin": 0.03, "all methods": {"on_each_member's_sign": {"agree": 1, "disagree": 2}, "on_each_pair's_order": {"agree": 2, "disagree": 0, "too_close_to_tell": 1}}, "RPBE against r²SCAN+rVV10": {"on_each_member's_sign": {"agree": 1, "disagree": 2}, "on_each_pair's_order": {"agree": 2, "disagree": 0, "too_close_to_tell": 1}, "mean_difference": -1.62, "mean_absolute_difference_as_percent_of_the_mean_size": 90.8, "mean_absolute_difference_in_changes_between_members_as_percent_of_their_mean_size": 17.0}, "rev-vdW-DF2 against r²SCAN+rVV10": {"on_each_member's_sign": {"agree": 3, "disagree": 0}, "on_each_pair's_order": {"agree": 3, "disagree": 0}, "mean_difference": -0.357, "mean_absolute_difference_as_percent_of_the_mean_size": 20.0, "mean_absolute_difference_in_changes_between_members_as_percent_of_their_mean_size": 24.3}, "HSE06 against r²SCAN+rVV10": {"on_each_member's_sign": {"agree": 3, "disagree": 0}, "on_each_pair's_order": {"agree": 3, "disagree": 0}, "mean_difference": -0.873, "mean_absolute_difference_as_percent_of_the_mean_size": 49.0, "mean_absolute_difference_in_changes_between_members_as_percent_of_their_mean_size": 5.8}}}, {"quantity": "the energy to take off AsX₃(g), in eV", "methods_and_checks": ["r²SCAN+rVV10. Each value is one local removal from the lowest structure that a search found, with ligands from within 5 Å. What stays behind was only relaxed, so a value is an upper bound, and can jump by several eV between members with the atom that was within reach and how well its hole heals. All the methods share those structures, so their agreement doesn't make such a jump a trend in etching. None has been checked against a measurement. RPBE, rev-vdW-DF2 and HSE06 are single points on the r²SCAN+rVV10 structures and lattice, and of those only rev-vdW-DF2 has dispersion. The cell keeps the untreated lattice, so a modified layer can be strained. Energies have no zero-point, thermal or spin–orbit terms, and none is a barrier."], "members": [{"member": "F", "note": "Bonds cut: 1 As–F and 1 Ga–F. It had 3 of its 3 ligands already.", "r²SCAN+rVV10": 1.33, "RPBE": 0.22, "rev-vdW-DF2": 1.03, "HSE06": 0.71}, {"member": "Cl", "note": "Bonds cut: 1 As–Cl and 1 Ga–Cl. It had 3 of its 3 ligands already.", "r²SCAN+rVV10": 0.73, "RPBE": -0.55, "rev-vdW-DF2": 0.71, "HSE06": -0.08}], "agreement": {"margin": 0.03, "all methods": {"on_each_member's_sign": {"agree": 1, "disagree": 1}, "on_each_pair's_order": {"agree": 1, "disagree": 0}}, "RPBE against r²SCAN+rVV10": {"on_each_member's_sign": {"agree": 1, "disagree": 1}, "on_each_pair's_order": {"agree": 1, "disagree": 0}, "mean_difference": -1.2, "mean_absolute_difference_as_percent_of_the_mean_size": 116.0, "mean_absolute_difference_in_changes_between_members_as_percent_of_their_mean_size": 28.3}, "rev-vdW-DF2 against r²SCAN+rVV10": {"on_each_member's_sign": {"agree": 2, "disagree": 0}, "on_each_pair's_order": {"agree": 1, "disagree": 0}, "mean_difference": -0.16, "mean_absolute_difference_as_percent_of_the_mean_size": 15.5, "mean_absolute_difference_in_changes_between_members_as_percent_of_their_mean_size": 46.7}, "HSE06 against r²SCAN+rVV10": {"on_each_member's_sign": {"agree": 1, "disagree": 1}, "on_each_pair's_order": {"agree": 1, "disagree": 0}, "mean_difference": -0.715, "mean_absolute_difference_as_percent_of_the_mean_size": 69.4, "mean_absolute_difference_in_changes_between_members_as_percent_of_their_mean_size": 31.7}}}]}